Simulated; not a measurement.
{"formula": "MgSc2F8", "space_group": "C2/m", "property": "elastic stiffness", "method": {"name": "r²SCAN, from the stresses under strains of about 1% with the atoms relaxed, at 0 K", "program": "dft", "known_error": "In our tests of r²SCAN on semiconductors and insulators without moments, the bulk modulus was typically 6% from the measured one (167 crystals), and the shear modulus 4%, mostly too high (57)."}, "notes": ["The constants are the independent ones, in Voigt's notation, with x along a and y in the plane of a and b.", "The first three moduli are a polycrystal's, as Hill's means of Reuss's and Voigt's bounds, and they give the sound speeds and the Debye temperature. The hydrostatic bulk modulus is a single crystal's, in the limit of zero pressure. The minimum conductivity is Cahill's estimate of what vibrations alone would carry in the same solid fully disordered, at high temperature, and isn't the crystal's.", "An elastically stable crystal can still have unstable vibrations.", "The remaining notes are on the crystal's structure and ground state.", "The gap of a halide in r²SCAN is typically 25 to 35% too narrow, by our tests."], "caution": "Some of these results are doubtful; see the notes after them.", "values": {"bulk_modulus_GPa": 85.1, "shear_modulus_GPa": 47.1, "young_modulus_GPa": 119, "poisson_ratio": 0.27, "elastically_stable": true, "elastic_constants_GPa": {"C11": 250, "C12": 48.4, "C13": 81.6, "C22": 211, "C23": 35.1, "C33": 83.7, "C44": 36.0, "C55": 79.4, "C66": 39.3, "C15": -54.8, "C25": 20.5, "C35": -3.4, "C46": 13.1}, "density_g_per_cm3": 3.41, "hydrostatic_bulk_modulus_GPa": 73.1, "bulk_modulus_bounds_GPa": [73.1, 97.2], "shear_modulus_bounds_GPa": [38.0, 56.2], "universal_anisotropy_index": 2.7, "bulk_over_shear_modulus": 1.81, "young_moduli_along_x_y_z_GPa": [133, 184, 53.1], "linear_compressibilities_along_x_y_z_per_TPa": [-0.25, 3.04, 10.9], "longitudinal_sound_speed_km_per_s": 6.58, "transverse_sound_speed_km_per_s": 3.71, "mean_sound_speed_km_per_s": 4.13, "debye_temperature_K": 541, "minimum_lattice_thermal_conductivity_W_per_m_K": 1.5}, "structure": {"cell": {"a": 8.564, "b": 6.492, "c": 4.845, "beta": 105.91}, "sites": [["Mg", "2a", 0, 0, 0], ["Sc", "4i", 0.3207, 0, 0.5758], ["F", "4i", 0.1513, 0, 0.776], ["F", "4i", 0.4321, 0, 0.2431], ["F", "8j", 0.146, 0.1954, 0.2801]], "relaxed_in": "r²SCAN", "starting_structure": "a calculated one from the Alexandria database"}, "ground_state": {"method": "r²SCAN", "program": "dft", "energy_above_hull_meV_per_atom": 30, "magnetic_order": "none"}, "notes_on_the_results": {"notes": ["The crystal is so anisotropic that its polycrystal's shear modulus, and what follows from that, is only a rough guide."]}, "run_times": {"this_property": ["r²SCAN relaxation in a fixed cell for the elastic constants, 9 runs (11 atoms, 144 k-points): from 5 s (1 step) to 17 s (4 steps) on 16 vCPUs, summing to 87 s."]}}